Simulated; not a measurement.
{"formula": "RuIn3", "space_group": "P4_2/mnm", "property": "the band gap as a Kohn–Sham gap plus an explicit derivative discontinuity", "method": {"name": "the GLLB-SC potential, starting from the crystal as relaxed in r²SCAN", "program": "GPAW 26.7.0", "run_in": "GLLB-SC", "in_general": "Kuisma and colleagues' potential (2010) models exact exchange, and jumps when an electron is added. It runs self-consistently on the ground state's structure, in any antiferromagnetic order, without spin–orbit coupling. Against measured gaps (Tran and Blaha's list, 2017), at measured cells, ours err by 0.35 eV without bias for 29 common s–p semiconductors. They average 0.8 eV too high for 19 wide-gap insulators, and 0.9 too low for four copper(I) compounds. GPAW gives the levels and the discontinuity, and our own scripts find the band edges. Any check in JDFTx uses pseudopotentials from an atomic solver of our own, since it can't read GPAW's files."}, "values": {"band_gap_in_GLLB-SC_in_eV": 0.46, "excess_of_the_least_direct_gap_over_the_band_gap_in_GLLB-SC_in_eV": 0.37}, "structure": {"cell": {"a": 7.023, "c": 7.298}, "sites": [["Ru", "4f", 0.1561, 0.1561, 0], ["In", "4c", 0, 0.5, 0], ["In", "8j", 0.3449, 0.3449, 0.2636]], "relaxed_in": "r²SCAN", "starting_structure": "a calculated one from the Materials Project"}, "notes_on_the_results": {"notes": ["Band gap in GLLB-SC, by GPAW, on the structure that r²SCAN gave: 0.46 eV, indirect, from a point near k = (0.46, 0.42, 0.5) to a point near k = (0, 0, 0.36). The least direct gap is 0.83 eV, at a point near k = (0.36, 0.36, 0). Here k is in the reciprocal axes of the conventional cell.", "The Kohn–Sham levels lie 0.31 eV apart, and the derivative discontinuity raises the empty ones by 0.15 eV.", "Band gap in r²SCAN itself, by our DFT code in the ground state: 0.39 eV, indirect, from a point near k = (0.46, 0.42, 0.5) to a point near k = (0, 0, 0.4)."]}, "run_times": {"this_calculation": ["GPAW, GLLB-SC ground state and band-edge search (16 atoms, 48 k-points): 10 min on 16 vCPUs (AMD EPYC)."]}}